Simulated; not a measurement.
{"formula": "SrPb5Se6", "space_group": "C2/m", "property": "Bader charges", "method": {"name": "r²SCAN+rVV10, with Bader's analysis of the density", "program": "our DFT code", "known_error": "In our tests on over 100 crystals, our DFT code's and VASP's mean charges of an element differed by 0.01 e in the median, and by about 0.3 e at most, in perchlorates, where our DFT code's match a calculation with all the electrons."}, "notes": ["A Bader charge is not an oxidation state: in a salt it's usually smaller, and in an alloy it also counts how the atoms share the space.", "Our own script averages the atoms' charges, and gives any maximum of the density on a bond between two like atoms of a non-metal or metalloid to those atoms.", "The values leave out spin–orbit coupling.", "The remaining notes are on the crystal's structure and ground state.", "Without spin–orbit coupling, the gap in r²SCAN+rVV10 of a compound of Pb, Bi or Po can be far wider than the real one, as it is in PbTe and Bi₂Te₃.", "With spin–orbit coupling a gap in r²SCAN+rVV10 is usually too narrow, so it needn't be nearer the real one than the gap without."], "structure": {"cell": {"a": 7.548, "b": 13.071, "c": 7.547, "beta": 109.47}, "sites": [["Sr", "2a", 0, 0, 0], ["Pb", "2d", 0, 0.5, 0.5], ["Pb", "4g", 0, 0.3337, 0], ["Pb", "4h", 0, 0.1668, 0.5], ["Se", "4i", 0.2509, 0, 0.7501], ["Se", "8j", 0.2495, 0.3327, 0.7499]], "relaxed_in": "r²SCAN+rVV10", "starting_structure": "a calculated one from the Alexandria database"}, "values": {"mean_charges_e": {"Sr": 1.49, "Pb": 0.95, "Se": -1.04}, "mean_basin_volumes_Å3": {"Sr": 19.4, "Pb": 25.8, "Se": 33.8}}, "ground_state": {"method": "r²SCAN+rVV10", "program": "our DFT code", "energy_above_hull_meV_per_atom": 7, "magnetic_order": "none"}, "run_times": {"this_property": ["Our DFT code, r²SCAN+rVV10 single point with Bader charges (12 atoms, 5×5×5 k-mesh): 25 s on 16 vCPUs (Intel Xeon)."]}}